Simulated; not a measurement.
{"formula": "ScRh3", "space_group": "Pm-3m", "property": "relaxed structure and ground state", "method": {"name": "PBEsol", "program": "dft", "in_general": "The crystal is relaxed with density functional theory in a plane-wave PAW code, using PBEsol, a GGA functional, with spin. DFT starts from a learned potential's guess (PET-MAD or PET-OMat) where that lies near the starting structure, and from the starting structure too where the guess goes far. A few collinear magnetic orders are tried wherever a moment survives, and the relaxation keeps the starting symmetry unless such an order lowers it. All this is at 0 K, for perfectly ordered crystals, without zero-point energy, spin–orbit coupling, a Hubbard U or long-range dispersion forces."}, "structure": {"cell": {"a": 3.871}, "sites": [["Sc", "1a", 0, 0, 0], ["Rh", "3c", 0, 0.5, 0.5]], "relaxed_in": "PBEsol", "starting_structure": "a measured one from the Crystallography Open Database", "before_relaxation": {"space_group": "Pm-3m", "cell": {"a": 3.9}, "sites": [["Sc", "1a", 0, 0, 0], ["Rh", "3c", 0, 0.5, 0.5]]}}, "values": {"volume_Å3_per_atom": 14.5, "density_g_per_cm3": 10.12, "formation_energy_eV_per_atom": -0.594, "band_gap_eV": 0.0, "magnetic_order": "none"}, "measured": ["Measured at an unlisted temperature: a = 3.900 Å (Dwight et al., Acta Crystallographica 14, 75, 1961; COD 2310176). The relaxed volume is 2.2% smaller."], "notes_on_the_results": {"notes": ["Relaxed ScRh₃: space group Pm-3m, 4 atoms in the primitive cell, 14.50 Å³ per atom, 10.12 g/cm³", "Neighbours: Sc has 12 Rh at 2.74 Å [cuboctahedron]. Rh has 4 Sc at 2.74 Å and 8 Rh at 2.74 Å [cuboctahedron]. The shortest Sc–Sc distance is 3.87 Å.", "Formation energy: −0.594 eV per atom, from hcp Sc (space group P6_3/mmc) and fcc Rh (space group Fm-3m).", "Magnetism: no moments. No lower state came from starting with parallel or opposed spins.", "Band gap (PBEsol): none, so it is a metal. The density of states at the Fermi level, averaged over about 0.1 eV, is 0.99 per eV per atom."]}, "run_times": {"this_calculation": ["PBEsol single point, 16 runs: from 6 s (4 atoms, 128 k-points, spin-polarised) to 33 s (8 atoms, 432 k-points, spin-polarised, light settings) on 4 vCPUs (Intel Xeon), summing to 3.3 min.", "PBEsol relaxation, 2 runs (4 atoms): 16 s (686 k-points, 6 steps) and 23 s (3,456 k-points, 4 steps) on 4 vCPUs (Intel Xeon).", "PBEsol single point with band energies (4 atoms, 686 k-points, bands at 140 k-points): 8 s on 4 vCPUs (Intel Xeon).", "Together these used 16 vCPU-minutes."]}}